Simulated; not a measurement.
{"formula": "Y3RuRh", "space_group": "P2_1/c", "property": "Bader charges", "method": {"name": "r²SCAN, with Bader's analysis of the density", "program": "our DFT code", "known_error": "In our tests on over 100 crystals, our DFT code's and VASP's mean charges of an element differed by 0.01 e in the median, and by about 0.3 e at most, in perchlorates, where our DFT code's match a calculation with all the electrons."}, "notes": ["Sites are numbered by element in the order of the structure's list, and are given only where an element's atoms differ by 0.05 e or more.", "A Bader charge is not an oxidation state: in a salt it's usually smaller, and in an alloy it also counts how the atoms share the space.", "Our own script averages the atoms' charges, and gives any maximum of the density on a bond between two like atoms of a non-metal or metalloid to those atoms.", "Electrons between the atoms, as in an electride, count as an atom's unless the density has a maximum there."], "structure": {"cell": {"a": 8.635, "b": 7.305, "c": 7.933, "beta": 112.09}, "sites": [["Y", "4e", 0.0271, 0.0097, 0.2128], ["Y", "4e", 0.2851, 0.6596, 0.1044], ["Y", "4e", 0.3601, 0.1974, 0.9693], ["Ru", "4e", 0.1023, 0.1752, 0.5658], ["Rh", "4e", 0.3835, 0.5219, 0.7949]], "relaxed_in": "r²SCAN", "starting_structure": "a calculated one from the Alexandria database"}, "values": {"mean_charges_e": {"Y": 1.44, "Ru": -2.15, "Rh": -2.16}, "charges_of_unlike_sites_e": {"Y1": 1.39, "Y2": 1.45, "Y3": 1.46}, "mean_basin_volumes_Å3": {"Y": 17.4, "Ru": 30.7, "Rh": 32.9}}, "ground_state": {"method": "r²SCAN", "program": "our DFT code", "energy_above_hull_meV_per_atom": 63, "magnetic_order": "none"}, "run_times": {"this_property": ["Our DFT code, r²SCAN single point with Bader charges (20 atoms, 192 k-points): 58 s on 16 vCPUs (Intel Xeon)."]}}